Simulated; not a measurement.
{"material": "amorphous SiO₂/largely crystalline HfO₂ with an oxide layer of 50% V and 50% Zr", "family": "dipole layers between amorphous silica and largely crystalline hafnia", "design": {"dopant": "V", "codopant": "Zr", "share": 50}, "added_cations_1e14_per_cm2": {"V": 3.63, "Zr": 3.63}, "method": "Learned potentials made this structure. NEP89 quenched the two films, and PET-MAD relaxed them, and then, with every mass set to 25 u, melted the middle of the stack at 5000 K, held it at 3200 K for 4.5 ps, cooled it to 1400 K in 9 ps and then to 100 K, and relaxed it. r²SCAN at 500 eV (PAW, Γ point, dipole correction) then relaxed it for up to 12 steps, towards 0.12 eV/Å. Atoms tagged 0 stayed where the potentials put them, and those tagged 2 moved as one body. The undoped stacks' and crystalline oxides' values were calculated beforehand in the DFT code, with the same PAW files. A threshold shift is the vacuum step of a blank, which is the same stack with a layer of HfO₂, less this stack's.", "check_against_measurements": "This method missed its check: for six elements, differences between mean shifts were 0.32 V off, where 0.25 was allowed and predicting no change gives 0.44. That supports a large change's direction, and not its size. The other quantities are unchecked. No measured shift was compared for V. No measured shift was compared for Zr.", "limits": "There is no silicon channel, gate metal or fixed charge, and the layer was put at the interface by hand. The potentials have no explicit long-range electrostatics. PET-MAD's energies favour large dipoles more than r²SCAN's do, so it probably exaggerates differences between layers. The slab's free faces can set its gap. The melt's height is fixed by an assumed volume for each oxide, which the added thickness mostly repeats.", "note": "This is one small glass. Its step scatters from glass to glass by 0.6 to 1.2 V, depending on the layer, so only the mean of many is a prediction. A state's shares are as the DFT code divides it among the atoms, and another division would give other shares.", "zero_of_the_shifts": "The blank only adds HfO₂ to HfO₂, which should shift nothing, yet its vacuum step lies 0.26 ± 0.05 V from that of the stack with no layer, for an unknown cause. So the zero of these shifts is unsure by about that much, and those from the blank were mostly more negative than the measured ones. This layer's mean shift is negative from the blank and positive from the stack with no layer, so the calculation doesn't show which way it moves a threshold.", "threshold_shift_of_all_cells_V": {"mean": -0.211, "standard_error": 0.069, "cells": 127, "mean_from_the_stack_with_no_layer": 0.052}, "r2SCAN": {"vacuum_step_hafnia_less_silica_eV": -2.221, "slab_gap_eV": 2.29, "highest_filled_state_shares": {"Si": 0.02, "O": 0.96, "Hf": 0.0, "V": 0.0, "Zr": 0.02}, "lowest_empty_state_shares": {"Si": 0.0, "O": 0.27, "Hf": 0.04, "V": 0.68, "Zr": 0.0}, "threshold_shift_V": -0.181, "largest_force_left_eV_per_angstrom": 0.087, "dopants": {"V": {"effective_coordination_number": 4.05, "oxygen_bond_angstrom": 1.743, "share_of_its_oxygens_on_Si": 0.06, "share_of_its_oxygens_on_Hf": 0.71}, "Zr": {"effective_coordination_number": 4.68, "oxygen_bond_angstrom": 2.04, "share_of_its_oxygens_on_Si": 0.41, "share_of_its_oxygens_on_Hf": 0.24}}, "Si_O_Si_bridges": 45, "oxygens_on_one_Si": 6, "O_O_bonds": 0}, "structure_from_the_learned_potentials": {"cell_angstrom": [10.5, 10.5, 30.0], "elements": "Si O O O O O Si Si Si O O Si O O O O Si O Si O O Si Si O O O Si O O Si O O Si Si O Si O Si O O Si Si Si O O O O O Si O O O O O O O O O Si O O O Si O Si O Si O O O Si O Hf Hf Hf O O O O O O O O O O O O Hf Hf Hf O O Hf Hf Hf O Hf Hf O Hf Hf O O O O O Hf O O O Hf Hf O Hf O O O Hf O Hf O O O O O O O O Hf O O O O O O Hf Hf Hf O Hf O O O O V Zr V O O O O O O O O O Zr O V O O V O Zr O O Zr O O O", "tags": "11100010111010010101100000010100011110001100100101010010101101101001010122221122211221111112112221212121112211112111221221111222221221212221112211111111111111111111111111", "positions_angstrom": [[10.012, 6.309, 11.031], [9.25, 5.302, 9.999], [4.132, 10.159, 9.812], [1.648, 9.165, 5.832], [3.771, 7.743, 5.454], [7.476, 1.032, 6.095], [3.108, 2.498, 12.693], [8.667, 5.42, 8.509], [7.59, 6.462, 13.14], [1.936, 3.528, 12.23], [5.858, 3.723, 11.228], [5.131, 8.196, 6.241], [10.294, 8.915, 12.675], [7.151, 5.95, 8.389], [3.136, 3.356, 7.398], [6.833, 7.681, 12.418], [9.757, 3.975, 6.486], [1.021, 5.81, 11.428], [4.71, 3.02, 7.37], [3.81, 2.054, 11.273], [2.085, 4.266, 9.626], [0.182, 9.459, 6.448], [2.316, 7.725, 6.151], [6.136, 0.165, 8.118], [9.752, 8.157, 6.111], [8.655, 4.036, 7.675], [6.038, 0.501, 6.558], [2.042, 9.259, 11.336], [9.465, 2.635, 5.681], [2.222, 4.747, 11.202], [4.958, 1.707, 6.432], [1.26, 6.576, 5.732], [10.224, 6.617, 6.296], [3.593, 9.078, 10.918], [0.922, 5.097, 18.937], [5.199, 2.451, 10.49], [8.264, 6.894, 14.526], [5.891, 5.716, 7.4], [1.317, 1.88, 8.699], [0.708, 3.971, 7.203], [5.748, 10.385, 9.626], [5.097, 4.542, 12.41], [0.189, 0.71, 8.858], [9.818, 6.382, 7.868], [7.287, 10.247, 12.691], [0.458, 9.828, 8.024], [9.933, 0.17, 5.733], [6.16, 1.168, 10.537], [9.016, 1.282, 6.449], [9.886, 5.038, 17.044], [6.062, 6.858, 6.226], [0.012, 0.074, 10.371], [9.345, 1.273, 8.069], [4.539, 5.926, 8.291], [3.642, 7.634, 10.133], [2.402, 7.455, 7.761], [8.978, 6.186, 12.278], [9.585, 5.311, 5.558], [0.4, 9.168, 11.183], [3.76, 5.226, 11.679], [4.741, 8.423, 7.812], [4.704, 9.174, 12.129], [8.262, 0.398, 13.843], [5.104, 2.772, 8.914], [6.362, 9.122, 11.962], [5.697, 9.625, 5.735], [1.774, 3.389, 8.268], [10.294, 7.821, 10.441], [5.662, 4.224, 6.8], [4.417, 3.345, 13.411], [3.788, 7.325, 8.568], [6.576, 9.19, 10.336], [4.288, 4.678, 24.106], [7.788, 9.931, 24.124], [6.038, 2.014, 23.009], [7.788, 0.899, 22.732], [7.761, 2.178, 18.949], [9.144, 0.404, 17.029], [6.04, 8.636, 24.493], [4.289, 3.425, 22.521], [7.792, 8.68, 22.538], [5.792, 5.953, 17.543], [5.892, 1.079, 17.025], [6.036, 5.826, 24.538], [6.035, 0.58, 24.545], [2.732, 6.654, 17.21], [5.999, 2.362, 20.861], [2.515, 6.295, 19.35], [4.384, 8.896, 20.455], [4.031, 4.899, 16.735], [6.089, 7.542, 20.929], [4.288, 0.898, 22.724], [9.718, 6.374, 18.65], [0.764, 3.667, 20.393], [4.288, 9.932, 24.121], [0.788, 0.899, 22.724], [0.788, 4.68, 24.111], [7.808, 3.511, 20.438], [4.29, 8.678, 22.537], [6.042, 0.984, 19.092], [7.786, 4.678, 24.109], [0.83, 7.607, 18.928], [2.538, 0.582, 24.542], [4.302, 2.118, 18.988], [4.708, 0.54, 14.761], [2.525, 7.574, 20.92], [2.54, 7.268, 23.018], [9.534, 3.386, 24.484], [9.58, 2.363, 20.858], [9.193, 4.85, 19.958], [4.16, 3.572, 20.37], [0.757, 8.998, 20.417], [9.541, 8.639, 24.494], [7.805, 8.744, 20.431], [2.514, 4.827, 20.846], [7.652, 7.062, 19.041], [7.789, 6.154, 22.726], [9.537, 2.017, 23.013], [8.398, 9.642, 14.933], [9.54, 7.269, 23.019], [2.54, 5.827, 24.539], [4.386, 10.05, 18.65], [9.543, 7.546, 20.794], [0.786, 10.481, 18.944], [3.808, 4.744, 18.747], [2.539, 3.387, 24.476], [0.783, 3.426, 22.527], [9.539, 0.582, 24.546], [2.538, 2.015, 23.007], [7.788, 3.426, 22.524], [4.433, 7.3, 19.174], [9.538, 5.827, 24.539], [0.79, 6.151, 22.725], [2.374, 2.301, 20.643], [0.788, 8.677, 22.537], [9.452, 0.876, 18.952], [0.788, 9.933, 24.12], [6.039, 7.269, 23.017], [6.037, 3.384, 24.478], [2.66, 0.815, 18.898], [6.133, 4.841, 20.046], [0.11, 2.59, 15.935], [4.289, 6.151, 22.72], [2.538, 8.639, 24.491], [8.102, 9.425, 16.826], [9.948, 8.16, 14.477], [6.026, 6.364, 19.122], [2.382, 1.451, 13.655], [7.709, 9.982, 18.731], [0.437, 2.588, 18.579], [9.081, 8.062, 17.112], [9.787, 0.898, 13.586], [9.442, 10.068, 20.568], [6.325, 5.344, 13.139], [3.639, 5.888, 14.948], [2.652, 10.016, 20.517], [5.818, 2.049, 15.249], [7.532, 1.714, 14.407], [0.53, 3.722, 17.099], [2.159, 3.992, 16.672], [6.061, 10.08, 20.622], [2.616, 7.102, 15.537], [0.637, 9.587, 15.302], [4.44, 10.038, 16.412], [6.449, 9.029, 16.658], [2.739, 0.608, 16.901], [0.827, 0.924, 14.848], [5.382, 3.746, 16.088], [3.436, 8.566, 15.371], [1.046, 6.938, 14.867]]}, "structure_after_r2SCAN": {"cell_angstrom": [10.5, 10.5, 30.0], "elements": "Si O O O O O Si Si Si O O Si O O O O Si O Si O O Si Si O O O Si O O Si O O Si Si O Si O Si O O Si Si Si O O O O O Si O O O O O O O O O Si O O O Si O Si O Si O O O Si O Hf Hf Hf O O O O O O O O O O O O Hf Hf Hf O O Hf Hf Hf O Hf Hf O Hf Hf O O O O O Hf O O O Hf Hf O Hf O O O Hf O Hf O O O O O O O O Hf O O O O O O Hf Hf Hf O Hf O O O O V Zr V O O O O O O O O O Zr O V O O V O Zr O O Zr O O O", "tags": "11100010111010010101100000010100011110001100100101010010101101101001010122221122211221111112112221212121112211112111221221111222221221212221112211111111111111111111111111", "positions_angstrom": [[9.904, 6.368, 11.044], [9.199, 5.323, 10.017], [4.015, 10.179, 9.746], [1.648, 9.165, 5.832], [3.771, 7.743, 5.454], [7.476, 1.032, 6.095], [2.929, 2.551, 12.642], [8.667, 5.42, 8.509], [7.441, 6.536, 13.123], [1.804, 3.61, 12.166], [5.735, 3.728, 11.242], [5.131, 8.196, 6.241], [10.139, 9.082, 12.652], [7.151, 5.95, 8.389], [3.136, 3.356, 7.398], [6.686, 7.756, 12.414], [9.757, 3.975, 6.486], [0.924, 5.891, 11.413], [4.71, 3.02, 7.37], [3.687, 2.088, 11.261], [2.027, 4.322, 9.594], [0.182, 9.459, 6.448], [2.316, 7.725, 6.151], [6.136, 0.165, 8.118], [9.752, 8.157, 6.111], [8.655, 4.036, 7.675], [6.038, 0.501, 6.558], [1.941, 9.246, 11.311], [9.465, 2.635, 5.681], [2.112, 4.829, 11.153], [4.958, 1.707, 6.432], [1.26, 6.576, 5.732], [10.224, 6.617, 6.296], [3.489, 9.107, 10.874], [0.478, 5.484, 18.665], [5.096, 2.453, 10.489], [8.058, 7.011, 14.521], [5.891, 5.716, 7.4], [1.317, 1.88, 8.699], [0.708, 3.971, 7.203], [5.641, 10.392, 9.591], [4.96, 4.618, 12.354], [0.189, 0.71, 8.858], [9.818, 6.382, 7.868], [7.156, 10.35, 12.571], [0.458, 9.828, 8.024], [9.933, 0.17, 5.733], [6.022, 1.151, 10.554], [9.016, 1.282, 6.449], [9.44, 5.373, 16.799], [6.062, 6.858, 6.226], [-0.042, 0.121, 10.365], [9.345, 1.273, 8.069], [4.539, 5.926, 8.291], [3.609, 7.651, 10.127], [2.402, 7.455, 7.761], [8.84, 6.278, 12.275], [9.585, 5.311, 5.558], [0.297, 9.221, 11.176], [3.649, 5.302, 11.621], [4.741, 8.423, 7.812], [4.578, 9.257, 12.096], [8.026, 0.612, 13.724], [5.104, 2.772, 8.914], [6.229, 9.185, 11.917], [5.697, 9.625, 5.735], [1.774, 3.389, 8.268], [10.162, 7.88, 10.459], [5.662, 4.224, 6.8], [4.228, 3.447, 13.369], [3.788, 7.325, 8.568], [6.444, 9.18, 10.295], [3.79, 5.131, 23.866], [7.29, 10.384, 23.885], [5.54, 2.467, 22.77], [7.29, 1.352, 22.492], [7.286, 2.581, 18.728], [8.699, 0.739, 16.829], [5.541, 9.09, 24.254], [3.791, 3.878, 22.282], [7.294, 9.133, 22.299], [5.363, 6.341, 17.31], [5.479, 1.42, 16.832], [5.538, 6.279, 24.299], [5.536, 1.033, 24.306], [2.323, 7.027, 16.976], [5.508, 2.792, 20.623], [2.056, 6.695, 19.113], [3.896, 9.317, 20.212], [3.661, 5.218, 16.536], [5.599, 7.963, 20.693], [3.79, 1.351, 22.484], [9.269, 6.744, 18.384], [0.268, 4.097, 20.153], [3.789, 10.386, 23.881], [0.289, 1.352, 22.485], [0.29, 5.133, 23.872], [7.329, 3.928, 20.203], [3.792, 9.131, 22.298], [5.568, 1.394, 18.875], [7.288, 5.131, 23.87], [0.363, 7.986, 18.706], [2.04, 1.036, 24.302], [3.816, 2.517, 18.741], [4.454, 0.853, 14.546], [2.048, 8.007, 20.675], [2.041, 7.721, 22.779], [9.036, 3.839, 24.245], [9.091, 2.781, 20.633], [8.75, 5.243, 19.733], [3.664, 3.967, 20.134], [0.281, 9.406, 20.168], [9.043, 9.092, 24.255], [7.328, 9.148, 20.201], [2.021, 5.247, 20.618], [7.178, 7.446, 18.843], [7.29, 6.607, 22.486], [9.039, 2.47, 22.774], [8.045, 9.854, 14.834], [9.041, 7.722, 22.78], [2.042, 6.28, 24.3], [3.894, 10.456, 18.406], [9.064, 7.974, 20.574], [0.313, 10.874, 18.691], [3.382, 5.166, 18.552], [2.041, 3.84, 24.237], [0.285, 3.879, 22.288], [9.041, 1.035, 24.306], [2.04, 2.468, 22.768], [7.289, 3.88, 22.285], [3.97, 7.718, 18.932], [9.04, 6.28, 24.3], [0.291, 6.604, 22.486], [1.887, 2.722, 20.394], [0.29, 9.13, 22.298], [8.982, 1.285, 18.726], [0.29, 10.386, 23.881], [5.54, 7.722, 22.778], [5.539, 3.838, 24.239], [2.181, 1.215, 18.642], [5.687, 5.26, 19.819], [-0.239, 2.883, 15.748], [3.791, 6.604, 22.481], [2.04, 9.092, 24.252], [7.676, 9.732, 16.656], [9.655, 8.374, 14.432], [5.555, 6.771, 18.892], [2.128, 1.554, 13.597], [7.224, 10.371, 18.508], [-0.041, 2.982, 18.358], [8.667, 8.368, 16.977], [9.568, 1.064, 13.592], [8.965, 10.484, 20.329], [6.184, 5.401, 13.107], [3.384, 6.227, 14.77], [2.172, 10.452, 20.274], [5.537, 2.386, 15.044], [7.235, 1.927, 14.208], [0.115, 4.08, 16.861], [1.762, 4.352, 16.488], [5.571, 10.5, 20.398], [2.312, 7.438, 15.304], [0.288, 9.761, 15.352], [4.067, 10.4, 16.185], [6.018, 9.358, 16.469], [2.259, 0.981, 16.608], [0.617, 1.1, 14.889], [5.006, 4.002, 16.028], [3.074, 8.94, 15.139], [0.764, 7.143, 14.644]]}, "run_times": ["melt and quench of 2 cells with the learned potential PET-MAD, 64 runs (170 atoms): 2,926 to 6,431 s each on 4 vCPUs (AMD EPYC, Intel Xeon).", "r²SCAN relaxation, 128 runs (170 atoms): 110 to 1,240 s each on 16 vCPUs (AMD EPYC, Intel Xeon).", "HSE06 single point, 3 runs (170 atoms): 637 to 2,384 s each on 16 vCPUs (AMD EPYC, Intel Xeon)."]}